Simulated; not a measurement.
{"fragment": "CH3NH2", "formula": "CH5N", "face": "δ-Ni₂Si(100)", "about": "Part of a network of reactions for the thermal atomic layer deposition of Ni2Si on itself. The slab was cut from the crystal at rev-vdW-DF2's lattice (a = 5.016, b = 3.715, c = 7.040 Å), and is 6.9 Å thick, with its lowest 44% of atoms held and Ni outermost. In rev-vdW-DF2 it had the lowest surface energy, by only 1 to 3%, of 57 endings of 9 low-index faces that aren't polar, each in its smallest cell, at chemical potentials midway between those of the film's equilibria with its two neighbouring solids. In rev-vdW-DF2's tests of this slab with Cl, CO and an adatom, a finer k-mesh than the energies' moved an energy of adsorption by up to 0.007 eV (0.5%), a wider cell (where the site was the same) by 0.009 eV (0.7%), and more held layers by 0.07 eV (5.0%), where the percentages are of those energies' mean size. The film is taken to be this form of the crystal, though it may grow in another, or be amorphous.", "method": "Plane-wave PAW DFT. rev-vdW-DF2 made the structures and vibrations, from starts that learned potentials proposed, and r²SCAN+rVV10, optB88-vdW and RPBE are single points on those structures. optB88-vdW is close kin to rev-vdW-DF2, so their agreement shows little, and RPBE has no dispersion, so it binds large fragments too weakly. A star marks what is adsorbed. Each fragment is alone in its cell on a clean face, where a film that grows is crowded and rough. Energies are electronic, with no zero-point energy unless they say so. The slab is Ni48Si24, with its lowest 32 atoms held, in a cell of 1.05 nm² by 25 Å, with a dipole correction. Its k-mesh is 2×2 shifted for structures and 3×3 for energies, which are extrapolated from a Gaussian smearing of 0.2 eV. Each energy had a search for lower electronic states. rev-vdW-DF2's also tested for a magnet, and the other methods have spin only where it found one. Free molecules and solids were relaxed in rev-vdW-DF2 too, in cells and meshes of their own, and each method has one cutoff for them and the slab. Atoms count as bonded within 1.22 times the sum of their covalent radii plus 0.1 Å, and hollows of different stacking aren't told apart. Wavenumbers are with the slab held still, so by the reduced mass the stretch of a bond to one of its atoms is too low, by up to about half where that atom is much the lighter.", "search": "The learned potential PET-MAD relaxed 40 starts, which were made by docking it at random sites. It then tried 16 changes to the lowest. Another learned potential relaxed 96 more starts. DFT relaxed 5 of the proposed structures.", "known_errors": ["Against 9 binding energies of H, O and small molecules on Ru, Rh and Ir, derived from measurements, the mean absolute error was 0.33 eV (29% of the mean size) in rev-vdW-DF2, 0.49 (43%) in r²SCAN+rVV10, 0.33 (29%) in optB88-vdW and 0.29 (25%) in RPBE. In rev-vdW-DF2, all of them were too strong. RPBE's error is mostly that of NH₃ and two alkanes, which it binds too weakly or not at all. In rev-vdW-DF2, 7 differences between them of over 0.2 eV (0.61 on average) were 25% off, and 100% had the right sign. So rev-vdW-DF2 missed our pass mark (0.2 eV and 25%, with differences under 50% off and 85% right in sign). Trends between faces are barely tested. No measured case had a halogen, a precursor or a large ligand, or was on Mo or a compound.", "A random 75 early fragments were searched again, about three times as hard and from another seed. In rev-vdW-DF2 that found a state over 0.1 eV lower (3% of a mean formation energy) in 6 of them, by at most 0.8 eV. The larger ones among them had had about 50 to 65 starts on PET-MAD, where later ones have 112."], "adsorption_energy_eV": {"reaction": "CH3NH2(g) → CH3NH2*", "rev-vdW-DF2": -1.43, "r²SCAN+rVV10": -1.59, "optB88-vdW": -1.44, "RPBE": -0.86, "range": "0.73 eV, 55% of their mean size (0.16 eV without RPBE)", "signs": "agree"}, "formation_energy_eV": {"reaction": "CH4(g) + NH3(g) → CH3NH2* + H2(g)", "rev-vdW-DF2": -0.4, "r²SCAN+rVV10": -0.44, "optB88-vdW": -0.42, "RPBE": 0.3, "range": "0.74 eV, 190% of their mean size (0.04 eV without RPBE)", "signs": "differ, but only by RPBE's"}, "desorption": {"about": "Whole, by detailed balance with an ideal gas, assuming that every collision sticks with no barrier, on 15 sites a nm². It may react sooner. The adsorbate's atoms vibrate harmonically on a rigid slab, with imaginary modes and those under 50 cm⁻¹ raised to that, which understates the entropy of what is loosely bound.", "°C": [200, 300, 400], "rev-vdW-DF2_zero_point_change_on_adsorbing_eV": 0.09, "free_energy_of_adsorption_at_10_Pa_eV": {"rev-vdW-DF2": [-0.19, 0.05, 0.29], "r²SCAN+rVV10": [-0.34, -0.1, 0.13], "optB88-vdW": [-0.2, 0.04, 0.28], "RPBE": [0.38, 0.62, 0.86]}, "log10_rate_constant_per_s": {"rev-vdW-DF2": [2.1, 4.6, 6.2], "r²SCAN+rVV10": [0.5, 3.2, 5.1], "optB88-vdW": [2.0, 4.5, 6.2], "RPBE": [8.2, 9.6, 10.5], "range": [7.7, 6.4, 5.4], "range_without_RPBE": [1.6, 1.4, 1.1]}}, "in_rev-vdW-DF2": {"bonded": "N to 1 Ni", "bonds_to_the_slab_Å": {"N5–Ni(s)": [2.0]}, "own_bonds_Å": {"C1–H2": 1.1, "C1–H3": 1.1, "C1–H4": 1.1, "C1–N5": 1.48, "N5–H6": 1.02, "N5–H7": 1.02}, "bader_charge_e": 0.14, "bader_charges_e": {"C1": 0.31, "H2": 0.0, "H3": 0.03, "H4": 0.03, "N5": -0.97, "H6": 0.37, "H7": 0.37}, "work_function_eV": {"clean": 4.95, "with_it": 3.9}, "d_band_centre_of_the_bonded_atoms_when_clean_eV": -1.33, "largest_move_of_a_slab_atom_Å": 0.09, "wavenumbers_cm-1": "49 69 80 199 226 371 569 968 977 999 1176 1292 1403 1439 1446 1590 2931 3003 3032 3354 3417", "structure_Å": "C1 0.00 0.00 2.72; H2 0.06 -0.02 3.82; H3 -0.42 0.96 2.39; H4 -0.67 -0.80 2.37; N5 1.33 -0.18 2.08; H6 1.98 0.53 2.42; H7 1.72 -1.09 2.35; Ni(s) 1.38 -0.11 0.09"}, "run_times": ["a search for a fragment's poses with the learned potential PET-MAD (79 atoms): 163 s on 16 vCPUs (AMD EPYC).", "relaxations with a learned potential, and not DFT (79 atoms): 13 s on one shared H100.", "rev-vdW-DF2 relaxation of a slab, 6 runs (72 to 79 atoms): 23 to 374 s each on 16 vCPUs (AMD EPYC, Intel Xeon).", "rev-vdW-DF2 single point on a slab, with a search for lower electronic states, 3 runs (72 to 79 atoms): 17 to 458 s each on 16 vCPUs (AMD EPYC, Intel Xeon).", "r²SCAN+rVV10 single point on a slab, with a search for lower electronic states, 2 runs (72 to 79 atoms): 100 to 128 s each on 16 vCPUs (AMD EPYC).", "optB88-vdW single point on a slab, with a search for lower electronic states, 2 runs (72 to 79 atoms): 37 to 46 s each on 16 vCPUs (AMD EPYC).", "RPBE single point on a slab, with a search for lower electronic states, 2 runs (72 to 79 atoms): 30 to 34 s each on 16 vCPUs (AMD EPYC).", "rev-vdW-DF2 force constants of an adsorbate by finite differences in the DFT code, 2 runs (79 atoms): 237 to 292 s each on 16 vCPUs (AMD EPYC)."]}